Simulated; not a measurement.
{"formula": "CeGa2", "space_group": "P6/mmm", "property": "surface energy and work function", "of": {"face": "(0 0 0 1)", "terminations": ["Ce, with 2 Ga at 2.17 Å beneath it as cut", "2 Ga, with Ce at 2.17 Å beneath it as cut"]}, "method": {"name": "r²SCAN on a slab", "program": "dft", "known_error": "In our r²SCAN tests on four faces of Fe and Ni, work functions were 0.25 to 1.0 eV too low, and Fe's mean surface energy matched measurement; other magnets' are untested."}, "notes": ["The slab was started in the crystal's magnetic order, and no other was tried at the face.", "Its f electrons can settle in other orbitals than the crystal's, which isn't checked directly. In our tests that moved a metal's surface energy by about 0.1 J/m², and made an oxide's far too high.", "The surface stress is rough: in our test on one face of a metal, it went from 0.8 to 1.9 N/m with the mesh and the thickness.", "The moments are sizes, for each element's outermost atoms, however deep those lie. Each is within a sphere whose radius is about 0.4 of its atom's shortest bond, so a change in that bond at the face changes the value by that alone.", "The cut breaks 38.3 Ce–Ga (3.28 Å) bonds per nm², for the two new faces together.", "The slab's two sides differ, so its energy and stress are their means, and any pair of numbers is in the order of the terminations.", "The slab is bare and stoichiometric. A learned potential (PET-OMat) chose its cut and starting positions, from which r²SCAN relaxed it, with its middle held. A reconstruction may have been missed, and no other thickness was tried.", "The remaining notes are on the crystal's structure and ground state.", "A real form can lie above another if it is made at high pressure or temperature. DFT can also misrank two forms, as r²SCAN puts rutile above anatase, and hcp Co above bcc.", "r²SCAN leaves the 4f electron of trivalent Ce at the Fermi level, which can make an insulator a metal. A partly filled 4f shell has several states in r²SCAN, and a calculation can end in one that is up to 0.1 eV per atom above the lowest.", "r²SCAN can give a metal moments that are too large, or that the real one lacks, and can choose the wrong order."], "values": {"mean_surface_energy_J_per_m2": 1.36, "work_function_eV": [2.89, 4.36], "mean_tensile_surface_stress_averaged_over_directions_N_per_m": -0.4, "outer_atoms_move_out_from_slab_middle_A": [{"Ce": -0.08}, {"Ga": -0.29}], "moment_within_spheres_of_topmost_atoms_μB": [{"Ce": 1.34}, {"Ce": 0.78}], "their_moment_within_spheres_in_the_crystal_μB": [{"Ce": 0.94}, {"Ce": 0.94}]}, "structure": {"cell": {"a": 4.254, "c": 4.334}, "sites": [["Ce", "1a", 0, 0, 0], ["Ga", "2d", "1/3", "2/3", 0.5]], "relaxed_in": "r²SCAN", "starting_structure": "a calculated one from the Materials Project", "slab": {"atoms": 12, "thickness_A": 17.3, "surface_cell": {"a": 4.25, "b": 4.25, "gamma": 120.0}}}, "ground_state": {"method": "r²SCAN", "program": "dft", "energy_above_hull_meV_per_atom": 11, "magnetic_order": "ferromagnetic"}, "notes_on_the_results": {"notes": ["The remaining notes are on the crystal's structure and ground state.", "The crystal lies 11 meV per atom above another structure of this formula, one built by analogy with a form of ThGa₂, in space group I4_1/amd."]}, "run_times": {"this_property": ["The learned potential PET-OMat, first guess at the structure, which DFT may not use (3 atoms): 13 s on 4 vCPUs (AMD EPYC).", "The learned potential PET-OMat, screening and relaxations of candidate slabs, 3 runs (at most 96 atoms): from 40 s (1 face) to 1.9 min (12 faces) on 16 vCPUs (AMD EPYC), summing to 3.3 min.", "r²SCAN relaxation in a fixed cell, with its SCF unconverged (12 atoms, 81 k-points, spin-polarised, cell with vacuum): 25 min on 4 vCPUs (Intel Xeon Platinum 8259CL).", "r²SCAN relaxation in a fixed cell (12 atoms, 81 k-points, spin-polarised, cell with vacuum, 5 steps): 2.5 min on one H100 GPU.", "r²SCAN relaxation in a fixed cell, 3 runs (spin-polarised, cell with vacuum): from 2.4 min (12 atoms, 81 k-points, 5 steps) to 23 min (24 atoms, 45 k-points, 8 steps) on 16 vCPUs (AMD EPYC), summing to 29 min.", "r²SCAN single point, 6 runs (spin-polarised): from 2.6 min (6 atoms, 1,638 k-points) to 13 min (24 atoms, 91 k-points, cell with vacuum) on 16 vCPUs, summing to 45 min.", "r²SCAN single point, 2 runs (3 atoms, spin-polarised): 48 s (2,535 k-points) and 4.3 min (3,042 k-points) on 4 vCPUs (AMD EPYC).", "Together these used 23 vCPU-hours and 2.5 min of an H100.", "These runs were for 4 cuts of its faces together."]}}